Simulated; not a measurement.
{"formula": "SrCa2VF8", "space_group": "P2/m", "property": "relaxed structure and formation energy", "method": {"name": "r²SCAN+U (U = 1 eV on V)", "program": "dft", "known_error": "On oxides and halides with a U in our tests, it missed measured formation enthalpies by 0.03 eV per atom and volumes by 1% on average. Its competing phases and elements may have used one too. Put on one zero, their energies agreed within 0.13 meV per atom in nine of ten, but about one magnetic run in fifty ended in another state."}, "notes": ["A learned potential took the relaxation's first steps, and DFT finished it. No distortion of lower symmetry was looked for, except any that an order of spins or orbitals brings, so the crystal may be unstable against one.", "The hull is built from a list of measured and predicted phases of these elements, in the same method. Most of those were relaxed by a learned potential and then loosely by DFT, which in a few left the potential's cell as it was.", "The energies of the metals with a U, and of O₂, F₂ and Cl₂, each have a shift that is fitted to measured formation enthalpies.", "In our tests on fluorides of Cr and Co, the method favoured the metal's higher valence by about 0.2 eV per metal atom, which bears on the energy above the hull.", "A label such as F1 counts that element's sites, in the structure's order.", "The formation energy is relative to fcc Sr (ferromagnetic in r²SCAN, unlike the real metal; the moments lower that metal by about 8 meV per Sr atom), fcc Ca, V's fitted energy and F₂'s fitted energy.", "Our list of phases has no other structure of this formula, so none was compared.", "In our tests on five chlorides and bromides, the gap in r²SCAN with a U was up to 1.5 eV too narrow. We have tested no fluoride, whose gap may be several eV too narrow.", "r²SCAN+U can choose the wrong magnetic order, or give one to a crystal that really has none."], "caution": "Some of these results are doubtful; see the notes after them.", "values": {"formation_energy_eV_per_atom": -3.879, "energy_above_hull_meV_per_atom": 63, "band_gap_eV": 2.56, "gap_is_direct": false, "least_direct_gap_eV": 2.58, "density_g_per_cm3": 3.75, "volume_Å3_per_atom": 13.68, "magnetic_order": "ferromagnetic", "kind_of_order_is_decided_in_this_method": false, "net_moment_μB_per_formula_unit": 3.0, "dimensions_of_bonding": 3, "is_polar": false, "nearest_neighbours_Å": {"V–F": 2.12, "Ca–F": 2.28, "Sr–F": 2.4}, "neighbours": {"Sr": "8 F (2 at 2.40, 4 at 2.47 and 2 at 2.53 Å) [SrF₈ cube]", "Ca": "8 F at 2.28 to 2.48 Å [CaF₈ cube]", "V": "8 F (2 at 2.12, 4 at 2.19 and 2 at 2.69 Å) [distorted VF₈ cube]", "F1": "2 Ca at 2.36 Å and 2 Sr at 2.40 and 2.53 Å", "F2": "2 V at 2.12 and 2.69 Å and 2 Ca at 2.28 Å", "F3": "1 V at 2.19 Å, 2 Ca at 2.39 and 2.48 Å and 1 Sr at 2.47 Å"}, "shortest_distances_of_other_pairs_Å": {"Ca–Ca": 3.57, "Ca–V": 3.72, "Sr–V": 3.76, "Sr–Ca": 3.82}, "lowest_mixture_of_other_formulas": [{"formula": "CaF2", "space_group": "Fm-3m", "share_of_atoms": 0.5, "formation_energy_eV_per_atom": -4.259, "structure_is_from": "the Materials Project"}, {"formula": "SrF2", "space_group": "Fm-3m", "share_of_atoms": 0.25, "formation_energy_eV_per_atom": -4.254, "structure_is_from": "the Materials Project"}, {"formula": "VF2", "space_group": "P4_2/mnm", "share_of_atoms": 0.25, "formation_energy_eV_per_atom": -2.998, "structure_is_from": "the Materials Project"}], "energy_above_that_mixture_meV_per_atom": 63}, "structure": {"cell": {"a": 4.028, "b": 7.521, "c": 5.43, "beta": 93.95}, "sites": [["Sr", "1a", 0, 0, 0], ["Ca", "2l", 0.5, 0.2627, 0.5], ["V", "1b", 0, 0.5, 0], ["F", "2m", 0.4947, 0, 0.7372], ["F", "2n", 0.4384, 0.5, 0.2399], ["F", "4o", 0.0368, 0.2738, 0.7506]], "relaxed_in": "r²SCAN+U (U = 1 eV on V)", "before_relaxation": {"source": "a calculated one from the Alexandria database", "space_group": "P2/m", "cell": {"a": 4.081, "b": 7.628, "c": 5.51, "beta": 93.47}, "sites": [["Sr", "1a", 0, 0, 0], ["Ca", "2l", 0.5, 0.2622, 0.5], ["V", "1b", 0, 0.5, 0], ["F", "2m", 0.4996, 0, 0.7376], ["F", "2n", 0.4378, 0.5, 0.242], ["F", "4o", 0.0366, 0.2722, 0.7506]]}}, "notes_on_the_results": {"notes": ["Another state ties with parallel spins, which are shown by convention.", "The lowest orders that were compared lie within 1 meV per magnetic atom of each other, so in this method the crystal would order only below about 10 K, if at all, unless other pairs of spins couple more strongly.", "Through its 8 F, Sr shares edges with 2 Sr, 8 Ca and 2 V. Through its 8 F, Ca shares edges with 4 Sr, 4 Ca and 4 V. Through its 8 F, V shares edges with 2 Sr, 8 Ca and 2 V.", "The magnetic order is undecided, since the lowest states are too close to rank with confidence.", "The gap depends on the order: in r²SCAN+U and on the same k-points, another state, with opposed spins and no net moment, has a gap that is 0.30 eV wider.", "Occupations of the d shells' natural orbitals, out of 1 for each spin, with U = 1 eV on V: V, majority 1.00 × 2, 0.99, 0.10, 0.09 and minority 0.09, 0.08, 0.03 × 3.", "The band gap is indirect, from the zone-boundary point k = (0, 0.5, 0.5) to Γ. Both edges of the gap belong to the majority spin. The least direct gap within one spin lies at Γ. Here k is in the reciprocal axes of the conventional cell."]}, "run_times": {"relaxation_and_ground_state": ["The learned potential PET-OMat, first guess at the structure, which DFT may not use (12 atoms): 8 s on 4 vCPUs (AMD EPYC).", "r²SCAN+U single point, 11 runs: from 7 s (12 atoms, 48 k-points, light settings) to 16 s (24 atoms, 32 k-points, spin-polarised, light settings) on 4 vCPUs (AMD EPYC), summing to 2.4 min.", "r²SCAN+U single point, 6 runs (spin-polarised): from 8 s (24 atoms, 36 k-points, light settings) to 18 s (24 atoms, 128 k-points) on 16 vCPUs (AMD EPYC), summing to 68 s.", "r²SCAN+U relaxation (12 atoms, 48 k-points, spin-polarised, 5 steps): 9 s on 16 vCPUs (AMD EPYC).", "r²SCAN+U single point with band energies, 2 runs (12 atoms, 256 k-points, spin-polarised): 13 s (bands at 20 k-points) and 17 s (bands at 125 k-points) on 16 vCPUs (AMD EPYC).", "Together these used 38 vCPU-minutes."]}}